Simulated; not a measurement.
{"material": "amorphous SiO₂/largely crystalline HfO₂ with an oxide layer of 75% Ca and 25% Mg", "family": "dipole layers between amorphous silica and largely crystalline hafnia", "design": {"dopant": "Ca", "codopant": "Mg", "share": 25}, "added_cations_1e14_per_cm2": {"Ca": 5.44, "Mg": 1.81}, "method": "Learned potentials made this structure. NEP89 quenched the two films, and PET-MAD relaxed them, and then, with every mass set to 25 u, melted the middle of the stack at 5000 K, held it at 3200 K for 4.5 ps, cooled it to 1400 K in 9 ps and then to 100 K, and relaxed it. r²SCAN at 500 eV (PAW, Γ point, dipole correction) then relaxed it for up to 12 steps, towards 0.12 eV/Å. Atoms tagged 0 stayed where the potentials put them, and those tagged 2 moved as one body. The undoped stacks' and crystalline oxides' values were calculated beforehand in the DFT code, with the same PAW files. A threshold shift is the vacuum step of a blank, which is the same stack with a layer of HfO₂, less this stack's.", "check_against_measurements": "This method missed its check: for six elements, differences between mean shifts were 0.32 V off, where 0.25 was allowed and predicting no change gives 0.44. That supports a large change's direction, and not its size. The other quantities are unchecked. No measured shift was compared for Ca.", "limits": "There is no silicon channel, gate metal or fixed charge, and the layer was put at the interface by hand. The potentials have no explicit long-range electrostatics. PET-MAD's energies favour large dipoles more than r²SCAN's do, so it probably exaggerates differences between layers. The slab's free faces can set its gap. The melt's height is fixed by an assumed volume for each oxide, which the added thickness mostly repeats.", "note": "This is one small glass. Its step scatters from glass to glass by 0.6 to 1.2 V, depending on the layer, so only the mean of many is a prediction. A state's shares are as the DFT code divides it among the atoms, and another division would give other shares.", "zero_of_the_shifts": "The blank only adds HfO₂ to HfO₂, which should shift nothing, yet its vacuum step lies 0.26 ± 0.05 V from that of the stack with no layer, for an unknown cause. So the zero of these shifts is unsure by about that much, and those from the blank were mostly more negative than the measured ones.", "threshold_shift_of_all_cells_V": {"mean": -0.756, "standard_error": 0.079, "cells": 127, "mean_from_the_stack_with_no_layer": -0.495}, "r2SCAN": {"vacuum_step_hafnia_less_silica_eV": -1.413, "slab_gap_eV": 4.115, "highest_filled_state_shares": {"O": 0.95, "Si": 0.03, "Hf": 0.01, "Ca": 0.01, "Mg": 0.0}, "lowest_empty_state_shares": {"O": 0.4, "Si": 0.0, "Hf": 0.6, "Ca": 0.0, "Mg": 0.0}, "threshold_shift_V": 0.397, "largest_force_left_eV_per_angstrom": 0.093, "dopants": {"Ca": {"effective_coordination_number": 4.48, "oxygen_bond_angstrom": 2.348, "share_of_its_oxygens_on_Si": 0.77, "share_of_its_oxygens_on_Hf": 0.36}, "Mg": {"effective_coordination_number": 4.05, "oxygen_bond_angstrom": 2.064, "share_of_its_oxygens_on_Si": 0.89, "share_of_its_oxygens_on_Hf": 0.33}}, "Si_O_Si_bridges": 40, "oxygens_on_one_Si": 16, "O_O_bonds": 0}, "structure_from_the_learned_potentials": {"cell_angstrom": [10.5, 10.5, 29.0], "elements": "O Si O O O Si Si Si Si O O Si O O O O Si O O O O O O Si O Si O O O O O Si O O O O Si O O Si O O Si O Si Si O O O Si Si Si Si O Si Si O Si O O O Si Si O O O O O O O O O O Hf O O O Hf Hf Hf O O O Hf O O O O Hf Hf Hf Hf O Hf Hf O O O O O Hf Hf O O O Hf Hf Hf O O O O O O O Hf O O O O O O O Hf O O Hf Hf Hf O O Hf O O O O Hf O O O O O O Hf O Ca O O Ca Mg O O Ca Ca Mg O Ca Ca O O", "tags": "1001110111111100000110001101011101111010101110000101000111010000011100012222111221212111111121221122212122212222111211122112121221112211221122121111111111111111", "positions_angstrom": [[2.142, 1.686, 11.548], [4.524, 10.298, 6.08], [1.972, 4.996, 6.626], [3.385, 10.443, 10.159], [3.463, 3.731, 13.637], [3.461, 3.964, 15.331], [3.104, 3.962, 7.196], [7.892, 3.699, 12.303], [6.34, 7.795, 10.15], [0.827, 8.093, 10.847], [7.538, 4.337, 13.818], [10.031, 9.05, 13.869], [4.598, 1.152, 12.118], [10.234, 4.78, 14.39], [4.598, 0.019, 7.718], [3.506, 0.895, 5.416], [0.924, 6.164, 7.091], [7.426, 4.479, 6.473], [9.435, 8.549, 8.79], [9.307, 3.023, 12.283], [7.549, 8.415, 11.014], [1.912, 10.171, 7.021], [0.801, 6.593, 8.66], [9.848, 1.529, 6.424], [0.182, 7.573, 13.747], [8.743, 4.636, 14.932], [3.828, 8.836, 5.856], [6.979, 0.102, 12.19], [4.62, 3.964, 6.529], [1.8, 5.062, 12.097], [7.103, 6.628, 9.301], [10.433, 7.542, 9.64], [3.237, 8.404, 8.374], [0.142, 9.86, 17.903], [4.023, 6.169, 13.087], [3.916, 8.834, 12.875], [3.57, 1.438, 10.895], [7.57, 10.186, 7.673], [7.63, 4.889, 11.232], [2.565, 8.672, 6.9], [9.365, 9.549, 12.455], [9.697, 3.078, 6.83], [6.089, 1.368, 12.676], [5.156, 7.168, 11.037], [4.796, 7.521, 12.582], [2.15, 1.126, 6.299], [9.974, 0.565, 7.737], [9.91, 5.659, 6.707], [6.497, 2.114, 7.06], [4.574, 3.983, 9.585], [7.138, 0.727, 6.489], [8.166, 9.838, 11.426], [8.919, 4.444, 7.179], [8.658, 4.427, 8.797], [4.135, 9.626, 9.002], [8.188, 5.55, 9.89], [5.584, 9.007, 9.406], [3.367, 4.856, 12.412], [6.092, 4.233, 8.675], [0.701, 10.156, 14.124], [2.488, 2.455, 7.195], [8.942, 10.105, 8.555], [6.124, 3.7, 7.132], [1.508, 7.546, 6.417], [8.492, 1.073, 5.644], [6.628, 2.724, 12.034], [8.682, 0.122, 10.088], [9.51, 6.398, 10.44], [3.309, 4.565, 8.661], [6.03, 0.002, 5.544], [0.724, 1.404, 5.567], [4.304, 2.374, 9.767], [3.632, 2.823, 21.766], [5.382, 3.94, 22.047], [0.135, 5.35, 21.565], [5.375, 5.311, 23.516], [10.084, 7.428, 17.204], [7.125, 0.359, 19.349], [7.177, 5.688, 19.459], [7.134, 1.357, 23.156], [7.132, 0.1, 21.575], [1.91, 1.47, 19.508], [1.881, 0.06, 23.528], [5.286, 3.081, 18.229], [7.129, 8.074, 21.757], [5.498, 9.466, 19.914], [9.098, 9.458, 19.94], [6.027, 7.96, 16.14], [0.083, 8.204, 19.061], [3.657, 0.304, 19.322], [0.115, 5.259, 19.469], [1.942, 2.933, 17.984], [3.62, 5.351, 21.565], [8.751, 3.07, 17.992], [8.885, 3.938, 22.05], [8.878, 5.313, 23.517], [8.552, 3.29, 15.888], [5.363, 4.281, 19.93], [8.887, 0.061, 23.527], [5.382, 0.061, 23.53], [5.379, 9.191, 22.057], [3.435, 5.645, 19.516], [3.629, 0.099, 21.573], [1.65, 9.383, 19.942], [0.134, 2.824, 21.768], [3.625, 6.602, 23.151], [1.882, 3.941, 22.054], [0.1, 0.588, 19.466], [0.134, 0.101, 21.569], [0.128, 8.075, 21.76], [5.386, 2.504, 23.576], [1.874, 7.754, 23.58], [8.825, 4.17, 19.827], [5.035, 6.74, 19.133], [5.422, 1.491, 19.576], [3.633, 1.354, 23.156], [7.052, 4.402, 17.967], [7.341, 7.203, 18.241], [7.185, 9.678, 17.759], [1.885, 2.503, 23.584], [5.38, 7.751, 23.578], [8.933, 9.185, 15.112], [6.982, 1.933, 17.546], [7.127, 6.604, 23.146], [0.1, 4.401, 17.694], [7.125, 5.35, 21.561], [5.537, 8.417, 18.073], [8.88, 9.192, 22.053], [0.134, 1.352, 23.157], [1.825, 4.113, 19.91], [9.278, 6.702, 19.707], [8.217, 7.81, 16.534], [7.136, 2.825, 21.763], [8.875, 7.754, 23.577], [3.68, 1.811, 17.854], [1.63, 6.667, 19.181], [1.878, 9.192, 22.054], [3.627, 8.074, 21.766], [3.887, 9.508, 17.847], [3.539, 4.353, 18.054], [1.879, 5.312, 23.527], [8.883, 2.504, 23.583], [8.766, 1.564, 19.457], [0.128, 6.606, 23.15], [0.069, 1.937, 17.725], [5.654, 5.983, 15.034], [6.11, 7.569, 13.498], [6.129, 1.249, 14.281], [10.391, 0.42, 16.048], [6.677, 2.549, 15.569], [5.007, 3.593, 15.907], [3.194, 5.534, 15.58], [0.959, 6.137, 15.713], [5.655, 9.476, 14.485], [0.457, 6.511, 12.128], [2.226, 3.06, 15.919], [1.954, 9.724, 12.121], [0.881, 3.084, 12.92], [4.31, 4.52, 11.099], [8.148, 6.01, 15.63]]}, "structure_after_r2SCAN": {"cell_angstrom": [10.5, 10.5, 29.0], "elements": "O Si O O O Si Si Si Si O O Si O O O O Si O O O O O O Si O Si O O O O O Si O O O O Si O O Si O O Si O Si Si O O O Si Si Si Si O Si Si O Si O O O Si Si O O O O O O O O O O Hf O O O Hf Hf Hf O O O Hf O O O O Hf Hf Hf Hf O Hf Hf O O O O O Hf Hf O O O Hf Hf Hf O O O O O O O Hf O O O O O O O Hf O O Hf Hf Hf O O Hf O O O O Hf O O O O O O Hf O Ca O O Ca Mg O O Ca Ca Mg O Ca Ca O O", "tags": "1001110111111100000110001101011101111010101110000101000111010000011100012222111221212111111121221122212122212222111211122112121221112211221122121111111111111111", "positions_angstrom": [[2.143, 1.764, 11.448], [4.524, 10.298, 6.08], [1.972, 4.996, 6.626], [3.39, 10.468, 10.145], [3.484, 3.838, 13.542], [3.484, 4.175, 15.196], [3.104, 3.962, 7.196], [7.836, 3.787, 12.258], [6.367, 7.857, 10.132], [0.781, 8.094, 10.864], [7.497, 4.526, 13.738], [10.096, 9.362, 13.843], [4.575, 1.169, 12.14], [10.204, 5.192, 14.047], [4.598, 0.019, 7.718], [3.506, 0.895, 5.416], [0.924, 6.164, 7.091], [7.426, 4.479, 6.473], [9.435, 8.549, 8.79], [9.248, 3.102, 12.299], [7.58, 8.47, 10.999], [1.912, 10.171, 7.021], [0.801, 6.593, 8.66], [9.848, 1.529, 6.424], [0.304, 7.909, 13.79], [8.771, 4.949, 14.732], [3.828, 8.836, 5.856], [6.979, 0.211, 12.095], [4.62, 3.964, 6.529], [1.851, 5.207, 12.035], [7.093, 6.68, 9.263], [10.42, 7.526, 9.65], [3.237, 8.404, 8.374], [0.246, 10.3, 17.71], [4.133, 6.247, 13.038], [3.683, 8.879, 12.784], [3.592, 1.464, 10.874], [7.57, 10.186, 7.673], [7.554, 4.938, 11.166], [2.565, 8.672, 6.9], [9.402, 9.686, 12.396], [9.697, 3.078, 6.83], [6.084, 1.425, 12.652], [5.167, 7.274, 11.021], [4.726, 7.684, 12.526], [2.15, 1.126, 6.299], [9.974, 0.565, 7.737], [9.91, 5.659, 6.707], [6.497, 2.114, 7.06], [4.594, 4.007, 9.567], [7.138, 0.727, 6.489], [8.169, 9.912, 11.397], [8.919, 4.444, 7.179], [8.658, 4.427, 8.797], [4.135, 9.626, 9.002], [8.164, 5.583, 9.845], [5.607, 9.062, 9.39], [3.415, 4.981, 12.339], [6.092, 4.233, 8.675], [0.708, 10.544, 13.989], [2.488, 2.455, 7.195], [8.942, 10.105, 8.555], [6.124, 3.7, 7.132], [1.508, 7.546, 6.417], [8.492, 1.073, 5.644], [6.569, 2.814, 12.037], [8.697, 0.177, 10.057], [9.478, 6.397, 10.42], [3.309, 4.565, 8.661], [6.03, 0.002, 5.544], [0.724, 1.404, 5.567], [4.356, 2.398, 9.777], [3.722, 3.241, 21.589], [5.472, 4.358, 21.87], [0.225, 5.768, 21.388], [5.465, 5.728, 23.339], [10.125, 7.808, 17.03], [7.19, 0.765, 19.17], [7.194, 6.048, 19.283], [7.225, 1.775, 22.98], [7.222, 0.518, 21.398], [1.976, 1.868, 19.378], [1.971, 0.478, 23.352], [5.351, 3.426, 18.057], [7.219, 8.492, 21.581], [5.554, 9.866, 19.755], [9.216, 9.881, 19.752], [6.039, 8.235, 16.047], [0.195, 8.622, 18.841], [3.694, 0.645, 19.145], [0.193, 5.684, 19.29], [2.015, 3.3, 17.866], [3.71, 5.768, 21.388], [8.816, 3.477, 17.836], [8.976, 4.356, 21.873], [8.969, 5.731, 23.34], [8.7, 3.616, 15.717], [5.456, 4.659, 19.751], [8.977, 0.479, 23.35], [5.472, 0.479, 23.353], [5.47, 9.609, 21.88], [3.51, 6.02, 19.335], [3.719, 0.517, 21.396], [1.788, 9.795, 19.75], [0.224, 3.241, 21.591], [3.716, 7.02, 22.974], [1.972, 4.359, 21.877], [0.148, 1.003, 19.3], [0.224, 0.519, 21.392], [0.218, 8.493, 21.584], [5.476, 2.921, 23.399], [1.964, 8.172, 23.403], [8.902, 4.602, 19.636], [5.142, 7.102, 19.015], [5.484, 1.872, 19.41], [3.723, 1.772, 22.98], [7.099, 4.793, 17.76], [7.448, 7.58, 18.111], [7.237, 10.047, 17.609], [1.975, 2.921, 23.407], [5.47, 8.169, 23.402], [9.005, 9.563, 15.056], [7.071, 2.302, 17.389], [7.217, 7.022, 22.969], [0.179, 4.837, 17.496], [7.215, 5.767, 21.384], [5.63, 8.782, 17.958], [8.97, 9.609, 21.876], [0.224, 1.77, 22.98], [1.905, 4.53, 19.74], [9.428, 7.156, 19.548], [8.248, 8.137, 16.354], [7.226, 3.242, 21.586], [8.966, 8.171, 23.4], [3.734, 2.156, 17.71], [1.743, 7.063, 18.947], [1.968, 9.609, 21.877], [3.718, 8.492, 21.59], [3.986, 9.867, 17.634], [3.627, 4.712, 17.888], [1.969, 5.729, 23.35], [8.973, 2.922, 23.406], [8.811, 1.988, 19.314], [0.218, 7.023, 22.973], [0.124, 2.365, 17.623], [5.685, 6.238, 14.956], [5.982, 7.936, 13.481], [6.139, 1.341, 14.259], [10.401, 0.9, 15.875], [6.746, 2.795, 15.391], [5.043, 3.837, 15.77], [3.194, 5.744, 15.424], [0.982, 6.417, 15.64], [5.16, 9.717, 14.54], [0.42, 6.583, 12.301], [2.246, 3.292, 15.804], [1.809, 9.82, 11.972], [0.897, 3.191, 12.697], [4.356, 4.607, 11.048], [8.198, 6.325, 15.435]]}, "run_times": ["melt and quench of 2 cells with the learned potential PET-MAD, 64 runs (160 atoms): 1,933 to 5,438 s each on 4 vCPUs (AMD EPYC, Intel Xeon).", "r²SCAN relaxation, 127 runs (160 atoms): 93 to 488 s each on 16 vCPUs (AMD EPYC, Intel Xeon).", "HSE06 single point, 4 runs (160 atoms): 426 to 916 s each on 16 vCPUs (AMD EPYC, Intel Xeon)."]}